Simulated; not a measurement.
{"formula": "K2CuMnCl5", "space_group": "Cmc2_1", "property": "magnetic ground state among collinear orders", "method": {"name": "r²SCAN+U+rVV10 (U = 1.7 eV on Mn)", "program": "dft", "known_error": "On oxides and halides with a U in our tests, it told rightly whether a magnet has a net moment or is an antiferromagnet in 158 of 184, missed measured ordered moments by 0.3 μB on average, and gave an order to 10 of 11 that really have none. Its competing phases and elements may have used any of our builds. Put on one zero, their energies agreed within 0.13 meV per atom in nine of ten, but about one magnetic run in fifty ended in another state."}, "notes": ["The moments are spins alone, and a site's is that within a sphere whose radius is about 0.4 of its atom's shortest bond.", "A label such as Cl2 counts that element's sites, in the structure's order.", "r²SCAN binds monovalent Cu in halides too weakly against divalent Cu and the metal, by 0.3 to 0.5 eV for each Cu atom in our tests against measurement. So it makes the real CuCl, CuBr and CuI unstable, and halides with less Cu too stable.", "In our tests on five chlorides and bromides, the gap in r²SCAN with a U was up to 1.5 eV too narrow."], "caution": "Some of these results are doubtful; see the notes after them.", "values": {"magnetic_order": "antiferromagnetic", "kind_of_order_is_decided_in_this_method": false, "net_moment_μB_per_formula_unit": 0.0, "site_moments_μB": {"Mn": [4.46, -4.46], "Cl2": [0.05, -0.05], "Cl3": [0.04, -0.04]}, "list_of_orders": [{"order": "spins opposed in none of the Mn–Mn pairs at 3.90 Å, all at 6.71 Å and all at 9.07 Å", "energy_meV_per_magnetic_atom": -0.2}, {"order": "the ground state's order (spins opposed in none of the Mn–Mn pairs at 3.90 Å, all at 6.71 Å and none at 9.07 Å)", "energy_meV_per_magnetic_atom": -0.1}, {"order": "spins opposed in none of the Mn–Mn pairs at 3.90 Å, half at 6.71 Å and all at 9.07 Å", "energy_meV_per_magnetic_atom": -0.1}, {"order": "spins opposed in none of the Mn–Mn pairs at 3.90 Å, half at 6.71 Å and none at 9.07 Å", "energy_meV_per_magnetic_atom": -0.1}, {"order": "parallel spins", "energy_meV_per_magnetic_atom": 0}, {"order": "spins opposed in all of the Mn–Mn pairs at 3.90 Å, half at 6.71 Å and half at 9.07 Å", "energy_meV_per_magnetic_atom": 0.4}]}, "structure": {"cell": {"a": 3.898, "b": 17.725, "c": 12.458}, "sites": [["K", "4a", 0, 0.1143, 0], ["K", "4a", 0, 0.1287, 0.3762], ["Cu", "4a", 0, 0.4531, 0.247], ["Mn", "4a", 0, 0.2061, 0.6748], ["Cl", "4a", 0, 0.0612, 0.6542], ["Cl", "4a", 0, 0.2907, 0.0384], ["Cl", "4a", 0, 0.3054, 0.314], ["Cl", "4a", 0, 0.345, 0.6857], ["Cl", "4a", 0, 0.5012, 0.4114]], "relaxed_in": "r²SCAN+U+rVV10 (U = 1.7 eV on Mn)", "starting_structure": "a calculated one from the Alexandria database"}, "ground_state": {"method": "r²SCAN+U+rVV10", "program": "dft", "energy_above_hull_meV_per_atom": 17}, "notes_on_the_results": {"notes": ["By their coarse meshes of k-points, the list's energies can be several meV off.", "The lowest orders that were compared lie within 1 meV per magnetic atom of each other, so in this method the crystal would order only below about 10 K, if at all, unless other pairs of spins couple more strongly.", "The magnetic order is undecided, since the lowest states are too close to rank with confidence. One of them has a net moment of 5.0 μB per formula unit, and the values are for another. Spins are parallel out to 3.90 Å, and opposed in all of the Mn–Mn pairs at 6.71 Å and in none at 7.80 Å. The spins form alternating (001) layers, 6.2 Å apart.", "This is the lowest state found from seven collinear starts. The list's distances and energies, per Mn, are from rougher runs with fewer k-points, on the structure relaxed from parallel spins. With the full k-points, and relaxed only where that promised a gain, this state lies 0.1 meV per Mn below parallel spins. Relaxing this order promised next to no gain, so its structure is the one to which the parallel start relaxed. The order that is lowest in the list has no final run to set against this one, so the pattern of the opposed spins is in doubt. The gap depends on the order: in r²SCAN+U+rVV10 and on the same k-points, another state, with a net moment of 5.0 μB per formula unit, has a gap that is 0.07 eV narrower. In the rougher runs, an opposed order at +0.4 meV per Mn has a gap in r²SCAN+U+rVV10 that is 0.19 eV wider than parallel spins'. The list leaves out further states, from −0.1 up."]}}